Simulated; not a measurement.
{"formula": "GdMgFe2O6", "space_group": "P1", "property": "effective masses", "method": {"name": "r²SCAN+U without spin–orbit coupling or phonons, as the bare bands' conductivity masses, averaged over each edge's carriers at 300 K", "program": "The DFT code and BoltzTraP2 26.3.1", "known_error": "We have no test on magnets, whose masses depend strongly on the functional and the U."}, "notes": ["A carrier's mass is the harmonic mean over directions.", "The distance to the next band is the least at one k-point, among the states within 0.1 eV of the edge.", "A density-of-states mass is that of one band with both spins which would hold as many carriers.", "Spin–orbit coupling on its heavy atoms can change the masses markedly.", "The moments are held in their order, which a real crystal may have lost at 300 K. Another order, even of nearly the same energy, can halve or double a heavy mass.", "Values are capped at 50 mₑ. A heavier mass is only rough, and the interpolation's noise can make it far too light.", "These masses can depend strongly on the U, and with the same U two codes differed by a quarter in one of our tests. Real carriers in such a crystal may hop as small polarons, which are left out.", "Coordinates of k are in the reciprocal axes of the conventional cell.", "The remaining notes are on the crystal's structure and ground state.", "In our tests on oxides, the gap in r²SCAN with a U missed measured ones by 0.5 eV on average, and was about as often too wide as too narrow.", "r²SCAN+U can choose the wrong magnetic order, or give one to a crystal that really has none."], "caution": "Some of these results are doubtful; see the notes after them.", "structure": {"cell": {"a": 5.182, "b": 5.518, "c": 7.439, "alpha": 91.27, "beta": 90.02, "gamma": 90.13}, "sites": [["Gd", "1a", 0, 0, 0], ["Gd", "1a", 0.5005, 0.3586, 0.5042], ["Mg", "1a", 0.4602, 0.4975, 0.9951], ["Mg", "1a", 0.9596, 0.8587, 0.5161], ["Fe", "1a", 0.4823, 0.9237, 0.7492], ["Fe", "1a", 0.4866, 0.9157, 0.2543], ["Fe", "1a", 0.9824, 0.4352, 0.7547], ["Fe", "1a", 0.9864, 0.4427, 0.2498], ["O", "1a", 0.0805, 0.4762, 0.4917], ["O", "1a", 0.1795, 0.7304, 0.8034], ["O", "1a", 0.2019, 0.7272, 0.1869], ["O", "1a", 0.2799, 0.2537, 0.1905], ["O", "1a", 0.2997, 0.245, 0.8099], ["O", "1a", 0.3471, 0.9574, 0.4886], ["O", "1a", 0.5825, 0.8775, 0.0127], ["O", "1a", 0.6843, 0.6335, 0.6953], ["O", "1a", 0.7002, 0.6281, 0.3153], ["O", "1a", 0.7793, 0.1039, 0.3131], ["O", "1a", 0.7988, 0.1175, 0.6948], ["O", "1a", 0.8498, 0.4024, 0.0132]], "relaxed_in": "r²SCAN+U (U = 2.5 eV on Fe)", "starting_structure": "a guess, made by putting other elements into a known structure and scaling its cell"}, "values": {"electron_mass_mₑ": 1.2, "electron_masses_by_direction_mₑ": {"at 7° from [110]": 0.61, "at 7° from the normal to the ab plane": 1.2, "at 4° from [1−10]": 19}, "electron_density_of_states_mass_mₑ": 2.0, "effective_density_of_conduction_states_at_300_K_per_cm3": 7.2e+19, "conduction_bottom_at": "near k = (0.35, 0.16, −0.01)", "distance_to_the_next_conduction_band_of_its_spin_eV": 0.32, "distance_to_the_conduction_bottom_of_the_other_spin_eV": 0.81, "hole_mass_mₑ": 1.4, "hole_masses_by_direction_mₑ": {"at 9° from [110]": 0.86, "at 13° from [1−10]": 1.0, "along c": "over 50"}, "hole_density_of_states_mass_mₑ": 2.2, "effective_density_of_valence_states_at_300_K_per_cm3": 8.1e+19, "valence_top_at": "zone-boundary point k = (0.5, 0, −0.5)", "distance_to_the_next_valence_band_of_its_spin_eV": 0.2, "distance_to_the_valence_top_of_the_other_spin_eV": 0.02}, "ground_state": {"method": "r²SCAN+U", "program": "dft", "energy_above_hull_meV_per_atom": 92, "magnetic_order": "ferrimagnetic", "kind_of_order_is_decided_in_this_method": false}, "notes_on_the_results": {"notes": ["Holes, whose edge lies at the zone-boundary point k = (0.5, 0, −0.5): 0.86 mₑ at 9° from [110], 1.02 at 13° from [1−10] and 120 along c, with a harmonic mean of 1.39. Their density-of-states mass, that of one band with both spins which would hold as many carriers as all their valleys do, is 2.18 mₑ. At the edge's own wavevector, the next band of its spin lies 0.42 eV lower. Among the states within 0.1 eV of the edge, that vertical distance falls to about 0.20 eV. The other spin's edge lies about 0.02 eV lower.", "The gap of these bands, 0.36 eV, is well under HSE06's, 1.28, but HSE06 can overstate the gaps of such compounds, so either may be the nearer.", "The real crystal may be a metal, without these band edges.", "The remaining notes are on the crystal's structure and ground state.", "The crystal's relaxation began in space group Pmn2_1 with 20 atoms in the primitive cell, and didn't keep that symmetry.", "The magnetic order is undecided, since the runs disagree on how the lowest states rank.", "Against the structure on which the magnetic orders were first compared, the lowest one's relaxation strains the crystal by up to 1.9% and shifts atoms by up to 0.11 Å."]}, "run_times": {"this_property": ["r²SCAN+U single point with band energies, 6 runs (20 atoms, 420 k-points, spin-polarised): from 91 s (bands at 1 k-point) to 4.0 min (bands at 287 k-points) on 16 vCPUs (Intel Xeon), summing to 18 min.", "BoltzTraP2, band interpolation and Boltzmann transport (20 atoms, 6 bands, 630 irreducible k-points): 14 s on 4 vCPUs (AMD EPYC).", "Together these used 4.8 vCPU-hours."]}}